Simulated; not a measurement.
{"formula": "Ca6MnN5", "space_group": "P6_3/mcm", "property": "orbital make-up of the electronic states", "method": {"name": "r²SCAN, with Löwdin's projections of the states", "program": "our DFT code", "known_error": "In our tests on 61 crystals, our DFT code and VASP agreed within 0.05 eV on a centre and 1 point on a share nine times in ten, but another choice of orbitals often changes a share by 10 to 60% of itself, and typically moves a centre by 0.1 eV, or by 0.3 for an early metal's d and 0.7 for a metal's p."}, "notes": ["Our DFT code projects the states on free atoms' orbitals, made orthogonal by Löwdin's method, and our own script averages over energy, so counts and shares are approximate.", "A shell's centre is the mean energy of the middle 80% of its filled states, over all its element's atoms, and its marks are the means around their 10% and 90% points. Its count includes its share of the bonds, so a formally empty shell has one too.", "What a shell has below the lowest energy that is counted, as in the 2s bands of N, O and F, is left out, so its count can be short.", "Energies are from the valence-band top, and states are counted down to −12 eV. A shell may have gaps between its marks, so its centre is a mean and needn't be a level. Weight in a distant band can pull a mark far out, and the centre too.", "The shares of the highest filled and the lowest empty state are means over any states that are degenerate with them. Those within 0.3 eV can differ, since a flatter band nearby can outweigh that state.", "The rest of the states lies in shells that aren't named, such as most elements' outer s, or in no orbital, as between the atoms. Most metals' empty p shells aren't projected on, so their neighbours' counts and shares take in part of that weight.", "The empty d shell of Ca is projected on for the shares, and not for the counts.", "The d shell of Ca is wide enough to take in part of the neighbours' states, so its weight in the filled states can be too high.", "The remaining notes are on the crystal's structure and ground state.", "r²SCAN can choose the wrong magnetic order, or give one to a crystal that really has none."], "caution": "The crystal's structure or ground state is in some doubt; see the notes after the results.", "structure": {"cell": {"a": 6.193, "c": 12.259}, "sites": [["Ca", "12k", 0.396, 0, 0.1189], ["Mn", "2a", 0, 0, 0.25], ["N", "4d", "1/3", "2/3", 0], ["N", "6g", 0.7142, 0, 0.25]], "relaxed_in": "r²SCAN", "starting_structure": "a calculated one from the Materials Project"}, "values": {"filled_shells": {"Mn 3d": {"electrons_per_atom": 5.4, "centre_eV": -2.46, "lower_mark_eV": -4.3, "upper_mark_eV": -0.1}, "N 2p": {"electrons_per_atom": 4.7, "centre_eV": -2.12, "lower_mark_eV": -3.8, "upper_mark_eV": -0.9}}, "shares_within_0.3_eV_of_the_valence_band_top_percent": {"Mn 3d": 45, "N 2p": 41, "Ca 3d": 11, "the rest": 3}, "shares_within_0.3_eV_of_the_conduction_band_bottom_percent": {"Ca 3d": 34, "Mn 3d": 30, "N 2p": 25, "the rest": 10}, "shares_of_the_highest_filled_state_percent": {"N 2p": 45, "Mn 3d": 44, "Ca 3d": 8, "the rest": 3}, "shares_of_the_lowest_empty_state_percent": {"Mn 3d": 34, "Ca 3d": 33, "N 2p": 24, "the rest": 9}}, "ground_state": {"method": "r²SCAN", "program": "our DFT code", "energy_above_hull_meV_per_atom": 0, "magnetic_order": "antiferromagnetic"}, "notes_on_the_results": {"notes": ["The remaining notes are on the crystal's structure and ground state.", "Without a U, the gap in r²SCAN of a compound with moments on an open d shell can be several times too narrow."]}, "run_times": {"this_property": ["Our DFT code, r²SCAN single point with density of states, 2 runs (48 atoms, 36 k-points, 270-point k-mesh for the density of states, spin-polarised): 2.1 to 4.5 min each on 16 vCPUs.", "Of these, the runs added for the analysis of the shells used 34 vCPU-minutes.", "Of these, the runs added for the analysis of the band edges used 71 vCPU-minutes."]}}